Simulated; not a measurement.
{"series": "On CaF₂(111), MCl₄ hands one Cl to one Ca atom, and leaves with one of the surface's halogen atoms", "what_changes": "the central atom M", "about": "These values are gathered from the members' own records, and the series may have further members that aren't given here. A pair of members is compared in the methods that have both. The methods disagree on it if two put it in opposite orders, each by more than any stated margin, and it's otherwise too close to tell if one is within that margin. Signs are counted likewise. A percentage is null where the mean size is within the margin. Agreement between methods doesn't show that they're right.", "quantities": [{"quantity": "the barrier from the lowest earlier minimum on the surface to the saddle, in eV", "methods_and_checks": ["A model of a step in thermal atomic layer etching. Materials and reagents are varied systematically, so this pair needn't be a known or workable etch. A star marks what is bound to the surface. Each gas is the one written molecule, though some would condense or form dimers, as those of Al and Ga do strongly. Plane-wave PAW DFT on slabs in the DFT code, with no zero-point terms. A learned potential proposed the structures, r²SCAN+rVV10 converged them, and any other method is a single point on those. This sort missed our check against the temperatures at which chlorosilanes begin to exchange Cl for F on fluoride powders, which tests only an order. Over 14 cases, the path's highest point over the free reagent in r²SCAN+rVV10 put 16 of 22 like pairs (73%) in the measured order, where the mark was 75% and chance gives 50%. No other reagent or sort of surface was tested. Si(CH₃)₄, which doesn't react, lay above SiCl₄ on 5 of the 5 fluorides that have both values, where the mark was 5 of 6. No single step's measured barrier was found. RPBE has no dispersion term, so can put a state that dispersion binds, as it does a large adsorbed molecule, far too high. The methods' agreement is therefore also counted without it. A search with twice the effort and another seed led DFT to a highest saddle or a product over 0.1 eV lower in 8 of 28 repeated cases (by up to 1.19 eV), and to another sort of outcome in 3. On bare oxides alone, it found a lower one in 4 of 7. "], "members": [{"member": "Si", "note": "F* + SiCl₄ → Cl* + SiFCl₃. Si goes to a bridging F of the same Ca atom.", "r²SCAN+rVV10": 0.36, "HSE06-D3(BJ)": 0.37, "rev-vdW-DF2": 0.49, "RPBE": 0.83, "ωB97M-V": 0.4}, {"member": "Ti", "note": "F* + TiCl₄ → Cl* + TiFCl₃. Ti goes to a bridging F of the same Ca atom. The Ti–F bond is already made at the path's start, and its forming may have a barrier. In r²SCAN+rVV10 this path's own products lie 0.2 eV above the saddle. Its own record lists a doubt. Its saddle is very loose, or another motion's. ", "r²SCAN+rVV10": 0.5, "HSE06-D3(BJ)": 0.45, "rev-vdW-DF2": 0.48, "RPBE": 0.38, "ωB97M-V": 0.51}], "agreement": {"margin": 0.03, "all methods but RPBE": {"on_each_member's_sign": {"agree": 2, "disagree": 0}, "on_each_pair's_order": {"agree": 0, "disagree": 0, "too_close_to_tell": 1}}, "all methods": {"on_each_member's_sign": {"agree": 2, "disagree": 0}, "on_each_pair's_order": {"agree": 0, "disagree": 1}}, "HSE06-D3(BJ) against r²SCAN+rVV10": {"on_each_member's_sign": {"agree": 2, "disagree": 0}, "on_each_pair's_order": {"agree": 1, "disagree": 0}, "mean_difference": -0.02, "mean_absolute_difference_as_percent_of_the_mean_size": 7.0, "mean_absolute_difference_in_changes_between_members_as_percent_of_their_mean_size": 42.9}, "rev-vdW-DF2 against r²SCAN+rVV10": {"on_each_member's_sign": {"agree": 2, "disagree": 0}, "on_each_pair's_order": {"agree": 0, "disagree": 0, "too_close_to_tell": 1}, "mean_difference": 0.055, "mean_absolute_difference_as_percent_of_the_mean_size": 17.4, "mean_absolute_difference_in_changes_between_members_as_percent_of_their_mean_size": 107.1}, "ωB97M-V against r²SCAN+rVV10": {"on_each_member's_sign": {"agree": 2, "disagree": 0}, "on_each_pair's_order": {"agree": 1, "disagree": 0}, "mean_difference": 0.025, "mean_absolute_difference_as_percent_of_the_mean_size": 5.8, "mean_absolute_difference_in_changes_between_members_as_percent_of_their_mean_size": 21.4}, "RPBE against r²SCAN+rVV10": {"on_each_member's_sign": {"agree": 2, "disagree": 0}, "on_each_pair's_order": {"agree": 0, "disagree": 1}, "mean_difference": 0.175, "mean_absolute_difference_as_percent_of_the_mean_size": 68.6, "mean_absolute_difference_in_changes_between_members_as_percent_of_their_mean_size": 421.4}}}, {"quantity": "the largest rise on the whole way from the reactants to the products, any desorption included, in eV", "methods_and_checks": ["A model of a step in thermal atomic layer etching. Materials and reagents are varied systematically, so this pair needn't be a known or workable etch. A star marks what is bound to the surface. Each gas is the one written molecule, though some would condense or form dimers, as those of Al and Ga do strongly. Plane-wave PAW DFT on slabs in the DFT code, with no zero-point terms. A learned potential proposed the structures, r²SCAN+rVV10 converged them, and any other method is a single point on those. This sort missed our check against the temperatures at which chlorosilanes begin to exchange Cl for F on fluoride powders, which tests only an order. Over 14 cases, the path's highest point over the free reagent in r²SCAN+rVV10 put 16 of 22 like pairs (73%) in the measured order, where the mark was 75% and chance gives 50%. No other reagent or sort of surface was tested. Si(CH₃)₄, which doesn't react, lay above SiCl₄ on 5 of the 5 fluorides that have both values, where the mark was 5 of 6. No single step's measured barrier was found. RPBE has no dispersion term, so can put a state that dispersion binds, as it does a large adsorbed molecule, far too high. The methods' agreement is therefore also counted without it. A search with twice the effort and another seed led DFT to a highest saddle or a product over 0.1 eV lower in 8 of 28 repeated cases (by up to 1.19 eV), and to another sort of outcome in 3. On bare oxides alone, it found a lower one in 4 of 7. "], "members": [{"member": "Si", "note": "F* + SiCl₄ → Cl* + SiFCl₃. Si goes to a bridging F of the same Ca atom.", "r²SCAN+rVV10": 0.52, "HSE06-D3(BJ)": 0.59, "rev-vdW-DF2": 0.49, "RPBE": 1.13, "ωB97M-V": 0.5}, {"member": "Ti", "note": "F* + TiCl₄ → Cl* + TiFCl₃. Ti goes to a bridging F of the same Ca atom. The Ti–F bond is already made at the path's start, and its forming may have a barrier. In r²SCAN+rVV10 this path's own products lie 0.2 eV above the saddle. In r²SCAN+rVV10 it is the leaving molecule's desorption (with any later settling of the surface), after the exchange, from the most strongly bound state that a separate search found, into which no path was calculated. Along the path alone it's 1.14 eV. Its own record lists a doubt.", "r²SCAN+rVV10": 1.28, "HSE06-D3(BJ)": 1.37, "rev-vdW-DF2": 0.94, "RPBE": 0.53, "ωB97M-V": 1.19}], "agreement": {"margin": 0.03, "all methods but RPBE": {"on_each_member's_sign": {"agree": 2, "disagree": 0}, "on_each_pair's_order": {"agree": 1, "disagree": 0}}, "all methods": {"on_each_member's_sign": {"agree": 2, "disagree": 0}, "on_each_pair's_order": {"agree": 0, "disagree": 1}}, "HSE06-D3(BJ) against r²SCAN+rVV10": {"on_each_member's_sign": {"agree": 2, "disagree": 0}, "on_each_pair's_order": {"agree": 1, "disagree": 0}, "mean_difference": 0.08, "mean_absolute_difference_as_percent_of_the_mean_size": 8.9, "mean_absolute_difference_in_changes_between_members_as_percent_of_their_mean_size": 2.6}, "rev-vdW-DF2 against r²SCAN+rVV10": {"on_each_member's_sign": {"agree": 2, "disagree": 0}, "on_each_pair's_order": {"agree": 1, "disagree": 0}, "mean_difference": -0.185, "mean_absolute_difference_as_percent_of_the_mean_size": 20.6, "mean_absolute_difference_in_changes_between_members_as_percent_of_their_mean_size": 40.8}, "ωB97M-V against r²SCAN+rVV10": {"on_each_member's_sign": {"agree": 2, "disagree": 0}, "on_each_pair's_order": {"agree": 1, "disagree": 0}, "mean_difference": -0.055, "mean_absolute_difference_as_percent_of_the_mean_size": 6.1, "mean_absolute_difference_in_changes_between_members_as_percent_of_their_mean_size": 9.2}, "RPBE against r²SCAN+rVV10": {"on_each_member's_sign": {"agree": 2, "disagree": 0}, "on_each_pair's_order": {"agree": 0, "disagree": 1}, "mean_difference": -0.07, "mean_absolute_difference_as_percent_of_the_mean_size": 75.6, "mean_absolute_difference_in_changes_between_members_as_percent_of_their_mean_size": 178.9}}}, {"quantity": "the saddle's energy from the gas, in eV", "methods_and_checks": ["A model of a step in thermal atomic layer etching. Materials and reagents are varied systematically, so this pair needn't be a known or workable etch. A star marks what is bound to the surface. Each gas is the one written molecule, though some would condense or form dimers, as those of Al and Ga do strongly. Plane-wave PAW DFT on slabs in the DFT code, with no zero-point terms. A learned potential proposed the structures, r²SCAN+rVV10 converged them, and any other method is a single point on those. This sort missed our check against the temperatures at which chlorosilanes begin to exchange Cl for F on fluoride powders, which tests only an order. Over 14 cases, the path's highest point over the free reagent in r²SCAN+rVV10 put 16 of 22 like pairs (73%) in the measured order, where the mark was 75% and chance gives 50%. No other reagent or sort of surface was tested. Si(CH₃)₄, which doesn't react, lay above SiCl₄ on 5 of the 5 fluorides that have both values, where the mark was 5 of 6. No single step's measured barrier was found. RPBE has no dispersion term, so can put a state that dispersion binds, as it does a large adsorbed molecule, far too high. The methods' agreement is therefore also counted without it. A search with twice the effort and another seed led DFT to a highest saddle or a product over 0.1 eV lower in 8 of 28 repeated cases (by up to 1.19 eV), and to another sort of outcome in 3. On bare oxides alone, it found a lower one in 4 of 7. "], "members": [{"member": "Si", "note": "F* + SiCl₄ → Cl* + SiFCl₃. Si goes to a bridging F of the same Ca atom.", "r²SCAN+rVV10": -0.15, "HSE06-D3(BJ)": -0.28, "rev-vdW-DF2": 0.11, "RPBE": 1.13, "ωB97M-V": -0.09}, {"member": "Ti", "note": "F* + TiCl₄ → Cl* + TiFCl₃. Ti goes to a bridging F of the same Ca atom. The Ti–F bond is already made at the path's start, and its forming may have a barrier. In r²SCAN+rVV10 this path's own products lie 0.2 eV above the saddle. Its own record lists a doubt. Its saddle is very loose, or another motion's. ", "r²SCAN+rVV10": -0.65, "HSE06-D3(BJ)": -0.85, "rev-vdW-DF2": -0.36, "RPBE": 0.53, "ωB97M-V": -0.57}], "agreement": {"margin": 0.03, "all methods but RPBE": {"on_each_member's_sign": {"agree": 1, "disagree": 1}, "on_each_pair's_order": {"agree": 1, "disagree": 0}}, "all methods": {"on_each_member's_sign": {"agree": 0, "disagree": 2}, "on_each_pair's_order": {"agree": 1, "disagree": 0}}, "HSE06-D3(BJ) against r²SCAN+rVV10": {"on_each_member's_sign": {"agree": 2, "disagree": 0}, "on_each_pair's_order": {"agree": 1, "disagree": 0}, "mean_difference": -0.165, "mean_absolute_difference_as_percent_of_the_mean_size": 41.2, "mean_absolute_difference_in_changes_between_members_as_percent_of_their_mean_size": 14.0}, "rev-vdW-DF2 against r²SCAN+rVV10": {"on_each_member's_sign": {"agree": 1, "disagree": 1}, "on_each_pair's_order": {"agree": 1, "disagree": 0}, "mean_difference": 0.275, "mean_absolute_difference_as_percent_of_the_mean_size": 68.8, "mean_absolute_difference_in_changes_between_members_as_percent_of_their_mean_size": 6.0}, "ωB97M-V against r²SCAN+rVV10": {"on_each_member's_sign": {"agree": 2, "disagree": 0}, "on_each_pair's_order": {"agree": 1, "disagree": 0}, "mean_difference": 0.07, "mean_absolute_difference_as_percent_of_the_mean_size": 17.5, "mean_absolute_difference_in_changes_between_members_as_percent_of_their_mean_size": 4.0}, "RPBE against r²SCAN+rVV10": {"on_each_member's_sign": {"agree": 0, "disagree": 2}, "on_each_pair's_order": {"agree": 1, "disagree": 0}, "mean_difference": 1.23, "mean_absolute_difference_as_percent_of_the_mean_size": 307.5, "mean_absolute_difference_in_changes_between_members_as_percent_of_their_mean_size": 20.0}}}, {"quantity": "the adsorption energy, in eV", "methods_and_checks": ["A model of a step in thermal atomic layer etching. Materials and reagents are varied systematically, so this pair needn't be a known or workable etch. A star marks what is bound to the surface. Each gas is the one written molecule, though some would condense or form dimers, as those of Al and Ga do strongly. Plane-wave PAW DFT on slabs in the DFT code, with no zero-point terms. A learned potential proposed the structures, r²SCAN+rVV10 converged them, and any other method is a single point on those. This sort missed our check against the temperatures at which chlorosilanes begin to exchange Cl for F on fluoride powders, which tests only an order. Over 14 cases, the path's highest point over the free reagent in r²SCAN+rVV10 put 16 of 22 like pairs (73%) in the measured order, where the mark was 75% and chance gives 50%. No other reagent or sort of surface was tested. Si(CH₃)₄, which doesn't react, lay above SiCl₄ on 5 of the 5 fluorides that have both values, where the mark was 5 of 6. No single step's measured barrier was found. RPBE has no dispersion term, so can put a state that dispersion binds, as it does a large adsorbed molecule, far too high. The methods' agreement is therefore also counted without it. A search with twice the effort and another seed led DFT to a highest saddle or a product over 0.1 eV lower in 8 of 28 repeated cases (by up to 1.19 eV), and to another sort of outcome in 3. On bare oxides alone, it found a lower one in 4 of 7. "], "members": [{"member": "Si", "note": "F* + SiCl₄ → Cl* + SiFCl₃. The gas is bound as an adduct, by its Si to the surface's F.", "r²SCAN+rVV10": -0.51, "HSE06-D3(BJ)": -0.66, "rev-vdW-DF2": -0.28, "RPBE": 0.7, "ωB97M-V": -0.45}, {"member": "Ti", "note": "F* + TiCl₄ → Cl* + TiFCl₃. The gas is bound as an adduct, by its Ti to the surface's F. Its own record lists a doubt.", "r²SCAN+rVV10": -1.15, "HSE06-D3(BJ)": -1.3, "rev-vdW-DF2": -0.84, "RPBE": 0.15, "ωB97M-V": -1.08}], "agreement": {"margin": 0.03, "all methods but RPBE": {"on_each_member's_sign": {"agree": 2, "disagree": 0}, "on_each_pair's_order": {"agree": 1, "disagree": 0}}, "all methods": {"on_each_member's_sign": {"agree": 0, "disagree": 2}, "on_each_pair's_order": {"agree": 1, "disagree": 0}}, "HSE06-D3(BJ) against r²SCAN+rVV10": {"on_each_member's_sign": {"agree": 2, "disagree": 0}, "on_each_pair's_order": {"agree": 1, "disagree": 0}, "mean_difference": -0.15, "mean_absolute_difference_as_percent_of_the_mean_size": 18.1, "mean_absolute_difference_in_changes_between_members_as_percent_of_their_mean_size": 0.0}, "rev-vdW-DF2 against r²SCAN+rVV10": {"on_each_member's_sign": {"agree": 2, "disagree": 0}, "on_each_pair's_order": {"agree": 1, "disagree": 0}, "mean_difference": 0.27, "mean_absolute_difference_as_percent_of_the_mean_size": 32.5, "mean_absolute_difference_in_changes_between_members_as_percent_of_their_mean_size": 12.5}, "ωB97M-V against r²SCAN+rVV10": {"on_each_member's_sign": {"agree": 2, "disagree": 0}, "on_each_pair's_order": {"agree": 1, "disagree": 0}, "mean_difference": 0.065, "mean_absolute_difference_as_percent_of_the_mean_size": 7.8, "mean_absolute_difference_in_changes_between_members_as_percent_of_their_mean_size": 1.6}, "RPBE against r²SCAN+rVV10": {"on_each_member's_sign": {"agree": 0, "disagree": 2}, "on_each_pair's_order": {"agree": 1, "disagree": 0}, "mean_difference": 1.25, "mean_absolute_difference_as_percent_of_the_mean_size": 151.2, "mean_absolute_difference_in_changes_between_members_as_percent_of_their_mean_size": 14.1}}}, {"quantity": "the reaction energy, in eV", "methods_and_checks": ["A model of a step in thermal atomic layer etching. Materials and reagents are varied systematically, so this pair needn't be a known or workable etch. A star marks what is bound to the surface. Each gas is the one written molecule, though some would condense or form dimers, as those of Al and Ga do strongly. Plane-wave PAW DFT on slabs in the DFT code, with no zero-point terms. A learned potential proposed the structures, r²SCAN+rVV10 converged them, and any other method is a single point on those. This sort missed our check against the temperatures at which chlorosilanes begin to exchange Cl for F on fluoride powders, which tests only an order. Over 14 cases, the path's highest point over the free reagent in r²SCAN+rVV10 put 16 of 22 like pairs (73%) in the measured order, where the mark was 75% and chance gives 50%. No other reagent or sort of surface was tested. Si(CH₃)₄, which doesn't react, lay above SiCl₄ on 5 of the 5 fluorides that have both values, where the mark was 5 of 6. No single step's measured barrier was found. RPBE has no dispersion term, so can put a state that dispersion binds, as it does a large adsorbed molecule, far too high. The methods' agreement is therefore also counted without it. A search with twice the effort and another seed led DFT to a highest saddle or a product over 0.1 eV lower in 8 of 28 repeated cases (by up to 1.19 eV), and to another sort of outcome in 3. On bare oxides alone, it found a lower one in 4 of 7. "], "members": [{"member": "Si", "note": "F* + SiCl₄ → Cl* + SiFCl₃.", "r²SCAN+rVV10": -0.73, "HSE06-D3(BJ)": -0.76, "rev-vdW-DF2": -0.59, "RPBE": -0.45, "ωB97M-V": -0.72}, {"member": "Ti", "note": "F* + TiCl₄ → Cl* + TiFCl₃. Its own record lists a doubt.", "r²SCAN+rVV10": -0.4, "HSE06-D3(BJ)": -0.47, "rev-vdW-DF2": -0.32, "RPBE": -0.25, "ωB97M-V": -0.44}], "agreement": {"margin": 0.03, "all methods but RPBE": {"on_each_member's_sign": {"agree": 2, "disagree": 0}, "on_each_pair's_order": {"agree": 1, "disagree": 0}}, "all methods": {"on_each_member's_sign": {"agree": 2, "disagree": 0}, "on_each_pair's_order": {"agree": 1, "disagree": 0}}, "HSE06-D3(BJ) against r²SCAN+rVV10": {"on_each_member's_sign": {"agree": 2, "disagree": 0}, "on_each_pair's_order": {"agree": 1, "disagree": 0}, "mean_difference": -0.05, "mean_absolute_difference_as_percent_of_the_mean_size": 8.8, "mean_absolute_difference_in_changes_between_members_as_percent_of_their_mean_size": 12.1}, "rev-vdW-DF2 against r²SCAN+rVV10": {"on_each_member's_sign": {"agree": 2, "disagree": 0}, "on_each_pair's_order": {"agree": 1, "disagree": 0}, "mean_difference": 0.11, "mean_absolute_difference_as_percent_of_the_mean_size": 19.5, "mean_absolute_difference_in_changes_between_members_as_percent_of_their_mean_size": 18.2}, "ωB97M-V against r²SCAN+rVV10": {"on_each_member's_sign": {"agree": 2, "disagree": 0}, "on_each_pair's_order": {"agree": 1, "disagree": 0}, "mean_difference": -0.015, "mean_absolute_difference_as_percent_of_the_mean_size": 4.4, "mean_absolute_difference_in_changes_between_members_as_percent_of_their_mean_size": 15.2}, "RPBE against r²SCAN+rVV10": {"on_each_member's_sign": {"agree": 2, "disagree": 0}, "on_each_pair's_order": {"agree": 1, "disagree": 0}, "mean_difference": 0.215, "mean_absolute_difference_as_percent_of_the_mean_size": 38.1, "mean_absolute_difference_in_changes_between_members_as_percent_of_their_mean_size": 39.4}}}]}